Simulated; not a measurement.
{"formula": "Ca5Ga6O14", "space_group": "Cmc2_1", "property": "Seebeck coefficient against doping and temperature", "of": {"carriers": "electrons"}, "method": {"name": "Boltzmann equation at a constant relaxation time, on r²SCAN's bands with spin–orbit coupling", "program": "The DFT code and BoltzTraP2 26.3.1", "known_error": "In our only tests with gaps over 1 eV in r²SCAN, on three oxides and TiCoSb, whose gaps reach 2.2 eV, it fell short of all 14 measured coefficients, typically by a third. Our checks add no k-points between the lines that a note describes, so a value can occasionally be off by several times what they show, above all where many bands cross near an edge, as in a supercell."}, "notes": ["Each mass is that of one parabolic band with as many electrons and the same conductivity or Seebeck coefficient.", "The values without an axis are for grains of all orientations side by side.", "While one sign of carrier conducts, the coefficient depends on how the relaxation time changes with energy, and not on its length. The second set of values has scattering in proportion to the density of states, which in doped crystals missed measurements by more, nearly always falling short, and sometimes had the wrong sign.", "The highest power factor is sought among the dopings of 10¹⁷ to 10²¹ per cm³ that give the coefficient the carriers' own sign, and leave the Fermi level within 0.5 eV of the gap.", "Doping only moves the Fermi level in the static crystal's bands, which is crude at 10²¹ per cm³. Phonon drag and polarons are left out, and whether the crystal can be so doped or so heated isn't calculated.", "The remaining notes are on the crystal's structure and ground state.", "The gap in r²SCAN is typically 20 to 30% too narrow, by our tests."], "values": {"net_doping_per_cm3": [1e+18, 1e+19, 1e+20, 1e+21], "seebeck_coefficient_microvolt_per_K": {"300 K": [-374, -186, -55, null], "600 K": [-464, -270, -104, null], "900 K": [-518, -322, -144, null]}, "seebeck_coefficient_with_scattering_by_density_of_states_microvolt_per_K": {"300 K": [-329, -146, -33, null], "600 K": [-416, -224, -69, null], "900 K": [-468, -272, -100, null]}, "seebeck_coefficient_by_axis_microvolt_per_K": {"a": {"300 K": [-374, -186, -55, null], "600 K": [-465, -270, -104, null], "900 K": [-519, -322, -144, null]}, "b": {"300 K": [-374, -186, -55, null], "600 K": [-464, -270, -104, null], "900 K": [-518, -322, -144, null]}, "c": {"300 K": [null, null, -55, null], "600 K": [-464, -270, -104, null], "900 K": [-518, -322, -144, null]}}, "conductivity_over_relaxation_time_1e18_per_ohm_m_s": {"300 K": [0.07, 0.69, 6.5, null], "600 K": [0.068, 0.67, 6.4, null], "900 K": [0.065, 0.65, 6.2, null]}, "conductivity_over_relaxation_time_by_axis_1e18_per_ohm_m_s": {"a": {"300 K": [0.074, 0.73, 6.9, null], "600 K": [0.072, 0.71, 6.8, null], "900 K": [0.069, 0.69, 6.6, null]}, "b": {"300 K": [0.07, 0.69, 6.5, null], "600 K": [0.068, 0.67, 6.4, null], "900 K": [0.065, 0.65, 6.2, null]}, "c": {"300 K": [null, null, 6.1, null], "600 K": [0.064, 0.63, 6.0, null], "900 K": [0.061, 0.61, 5.8, null]}}, "fermi_level_above_the_conduction_band_bottom_eV": {"300 K": [-0.05, 0.03, 0.19, null], "600 K": [-0.15, -0.02, 0.18, null], "900 K": [-0.27, -0.09, 0.15, null]}, "conductivity_mass_in_electron_masses": {"300 K": [0.4, 0.41, 0.43, null], "600 K": [0.42, 0.42, 0.44, null], "900 K": [0.43, 0.43, 0.45, null]}, "seebeck_mass_in_electron_masses": {"300 K": [0.39, 0.4, 0.4, null], "600 K": [0.4, 0.4, 0.41, null], "900 K": [0.4, 0.41, 0.41, null]}, "highest_power_factor_over_relaxation_time_1e10_W_per_m_K2_s": {"300 K": 2.6, "600 K": 7.2, "900 K": 13}, "doping_at_that_power_factor_per_cm3": {"300 K": 2e+19, "600 K": 6e+19, "900 K": 1e+20}, "seebeck_coefficient_at_that_power_factor_microvolt_per_K": {"300 K": -130, "600 K": -134, "900 K": -134}, "gap_of_these_bands_eV": 3.83}, "structure": {"cell": {"a": 11.49, "b": 11.269, "c": 10.473}, "sites": [["Ca", "4a", 0, 0.0268, 0], ["Ca", "8b", 0.1427, 0.316, 0.0452], ["Ca", "8b", 0.1586, 0.3999, 0.4974], ["Ga", "4a", 0, 0.1997, 0.3049], ["Ga", "4a", 0, 0.4997, 0.2799], ["Ga", "8b", 0.1437, 0.1453, 0.7371], ["Ga", "8b", 0.244, 0.097, 0.2687], ["O", "4a", 0, 0.1129, 0.6723], ["O", "4a", 0, 0.2005, 0.1314], ["O", "4a", 0, 0.3534, 0.3672], ["O", "4a", 0, 0.4884, 0.1082], ["O", "8b", 0.1253, 0.1245, 0.3794], ["O", "8b", 0.1263, 0.4342, 0.8665], ["O", "8b", 0.1608, 0.1494, 0.9096], ["O", "8b", 0.2138, 0.2781, 0.6626], ["O", "8b", 0.2346, 0.028, 0.654]], "relaxed_in": "r²SCAN", "starting_structure": "a calculated one from the Materials Project"}, "ground_state": {"method": "r²SCAN", "program": "dft", "energy_above_hull_meV_per_atom": 2, "magnetic_order": "none"}, "notes_on_the_results": {"notes": ["The bands have a gap of 3.83 eV, against a gap of 3.83 eV without spin–orbit coupling.", "Within 0.3 eV of their bottom, the conduction bands have minima at Γ (one valley).", "The sums count the calculated bands' states within 1.2 eV of the band edges, with BoltzTraP2's limit on the Fermi function's argument (fd._FD_XMAX) set to 60. For the second set, our script finds the mean squared velocity at each energy in bins of 0.005 meV, on up to eight randomly shifted k-meshes.", "BoltzTraP2 interpolated the bands from 219 k-points that symmetry leaves distinct, and misses further points near the edges by about 2 meV. The crystal's lattice planes lie up to 10.5 Å apart, so each k-point near a band edge was put on a line of 12 across the zone, at right angles to those planes. As a check, the sums were repeated with lines of half as many, and with a Fourier series that is smoother from one line to the next, each time with other random shifts. That changes the given tables of Seebeck coefficients and conductivities by 5% or less, with a coefficient's size taken as at least 86 μV/K and at most 500. Any that it changes by over 5%, or doesn't give, is null, as is an axis's coefficient wherever its conductivity is. So is any mass or power factor that rests on one, or itself changes by over 10%, or whose best doping isn't settled.", "A Seebeck coefficient is also null where the Fermi level would lie over 0.5 eV beyond the gap, which wasn't calculated."]}, "run_times": {"this_property": ["r²SCAN+SOC single point with band energies, 3 runs (50 atoms, 16 k-points): from 1.8 min (bands at 18 k-points) to 5.3 min (bands at 70 k-points) on 16 vCPUs (AMD EPYC), summing to 9.3 min.", "r²SCAN+SOC single point with band energies, 2 runs (50 atoms, 16 k-points, bands at 69 k-points): 5.5 to 25 min each on 16 vCPUs (Intel Xeon).", "BoltzTraP2, band interpolation and Boltzmann transport, 3 runs (50 atoms, 74 bands): from 43 s to 57 s (both of those: 219 irreducible k-points) on 4 vCPUs (AMD EPYC), summing to 2.5 min.", "BoltzTraP2, band interpolation and search for valleys (50 atoms, 74 bands, 87 irreducible k-points): 2 s on 4 vCPUs (Intel Xeon).", "Together these used 11 vCPU-hours."]}}